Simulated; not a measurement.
{"formula": "AgBO2", "space_group": "Cc", "property": "Seebeck coefficient against doping and temperature", "of": {"carriers": "holes"}, "method": {"name": "Boltzmann equation at a constant relaxation time, on r²SCAN's bands with spin–orbit coupling", "program": "The DFT code and BoltzTraP2 26.3.1"}, "notes": ["BoltzTraP2 interpolated the bands from 274 k-points that symmetry leaves distinct, and misses further points near the edges by about 1 meV.", "Each mass is that of one parabolic band with as many holes and the same conductivity or Seebeck coefficient.", "While one sign of carrier conducts, the coefficient depends on how the relaxation time changes with energy, and not on its length. The second set of values has scattering in proportion to the density of states, which in doped crystals missed measurements by more, nearly always falling short, and sometimes had the wrong sign.", "The highest power factor is sought among the dopings of 10¹⁷ to 10²¹ per cm³ that give the coefficient the carriers' own sign, and leave the Fermi level within 0.5 eV of the gap.", "Doping only moves the Fermi level in the static crystal's bands, which is crude at 10²¹ per cm³. Phonon drag and polarons are left out, and whether the crystal can be so doped or so heated isn't calculated.", "The remaining notes are on the crystal's structure and ground state.", "r²SCAN puts Cu's and Ag's filled d levels too high, so such a compound's gap is typically 0.8 to 1.5 eV too narrow, and can close."], "caution": "Some of these results are doubtful; see the notes after them.", "structure": {"cell": {"a": 4.263, "b": 12.31, "c": 4.413, "beta": 99.51}, "sites": [["Ag", "4a", 0, 0.2405, 0], ["B", "4a", 0.1445, 0.0493, 0.6115], ["O", "4a", 0.0832, 0.0366, 0.2938], ["O", "4a", 0.2612, 0.1445, 0.7315]], "relaxed_in": "r²SCAN", "starting_structure": "a calculated one from the Open Quantum Materials Database"}, "values": {"net_doping_per_cm3": [1e+18, 1e+19, 1e+20, 1e+21], "seebeck_coefficient_microvolt_per_K": {"300 K": [577, 380, 194, 46], "600 K": [659, 461, 265, 87], "900 K": [701, 503, 306, 119]}, "seebeck_coefficient_with_scattering_by_density_of_states_microvolt_per_K": {"300 K": [515, 320, 149, 37], "600 K": [621, 424, 233, 69], "900 K": [670, 472, 276, 93]}, "seebeck_coefficient_by_axis_microvolt_per_K": {"best conducting": {"300 K": [583, 386, 199, 48], "600 K": [665, 467, 270, 91], "900 K": [708, 510, 312, 126]}, "second": {"300 K": [572, 374, 188, 40], "600 K": [650, 452, 256, 75], "900 K": [688, 490, 292, 101]}, "third": {"300 K": [503, 305, 108, 22], "600 K": [570, 372, 175, 67], "900 K": [627, 430, 237, 114]}}, "conductivity_over_relaxation_time_1e18_per_ohm_m_s": {"300 K": [0.023, 0.23, 2.3, 20], "600 K": [0.021, 0.21, 2.1, 19], "900 K": [0.02, 0.2, 2.0, 18]}, "conductivity_over_relaxation_time_by_axis_1e18_per_ohm_m_s": {"best conducting": {"300 K": [0.045, 0.45, 4.4, 41], "600 K": [0.043, 0.43, 4.3, 40], "900 K": [0.042, 0.42, 4.1, 39]}, "second": {"300 K": [0.023, 0.23, 2.2, 17], "600 K": [0.02, 0.2, 1.9, 16], "900 K": [0.018, 0.18, 1.7, 15]}, "third": {"300 K": [0.0018, 0.018, 0.13, 0.2], "600 K": [0.00086, 0.0084, 0.071, 0.24], "900 K": [0.00054, 0.0054, 0.049, 0.26]}}, "undoped_seebeck_coefficient_microvolt_per_K": {"900 K": -210}, "undoped_seebeck_coefficient_with_scattering_by_density_of_states_microvolt_per_K": {"900 K": -654}, "undoped_seebeck_coefficient_by_axis_microvolt_per_K": {"best conducting": {"900 K": 422}, "second": {"900 K": -410}, "third": {"900 K": -1057}}, "undoped_conductivity_over_relaxation_time_1e18_per_ohm_m_s": {"900 K": 0.0002}, "undoped_conductivity_over_relaxation_time_by_axis_1e18_per_ohm_m_s": {"best conducting": {"900 K": 0.00025}, "second": {"900 K": 0.00023}, "third": {"900 K": 0.00013}}, "undoped_carriers_of_each_sign_per_cm3": {"900 K": 4000000000000000.0}, "fermi_level_below_the_valence_band_top_eV": {"300 K": [-0.11, -0.05, 0.02, 0.18], "600 K": [-0.27, -0.15, -0.02, 0.18], "900 K": [-0.45, -0.27, -0.09, 0.16]}, "conductivity_mass_in_electron_masses": {"300 K": [1.2, 1.2, 1.2, 1.4], "600 K": [1.3, 1.3, 1.3, 1.5], "900 K": [1.4, 1.4, 1.4, 1.6]}, "seebeck_mass_in_electron_masses": {"300 K": [1.9, 1.9, 2.0, 1.5], "600 K": [1.8, 1.8, 1.8, 1.5], "900 K": [1.7, 1.7, 1.7, 1.5]}, "highest_power_factor_over_relaxation_time_1e10_W_per_m_K2_s": {"300 K": 9.0, "600 K": 19, "900 K": 28}, "doping_at_that_power_factor_per_cm3": {"300 K": 2e+20, "600 K": 3e+20, "900 K": 5e+20}, "seebeck_coefficient_at_that_power_factor_microvolt_per_K": {"300 K": 148, "600 K": 165, "900 K": 169}, "gap_of_these_bands_eV": 1.68}, "ground_state": {"method": "r²SCAN", "program": "dft", "energy_above_hull_meV_per_atom": 63, "magnetic_order": "none"}, "notes_on_the_results": {"notes": ["The bands have a gap of 1.68 eV, against a gap of 1.69 eV without spin–orbit coupling.", "Within 0.3 eV of their top, the valence bands have maxima at the zone-boundary point k = (0, 1, 0) (one valley). Here k is in the reciprocal axes of the conventional cell. Valleys with a barrier of under 15 meV between them count as one.", "The undoped values hang on the gap, and the coefficient above all on the assumption that electrons and holes have the same relaxation time. At 900 K they hold only for a perfect crystal, since a real one's defects can outnumber so few carriers. At 900 K the coefficient can be tens of μV/K off, since the sums count no state over 18 kT from the Fermi level. At 300 and 600 K the gap is too wide for the sums to give them.", "The values without an axis are for grains of all orientations side by side. In so low a symmetry the axes are the conductivity's principal ones, which are found anew at each doping and temperature. It can conduct under 5% as well along the third as it does at best, so the coefficient there is of little use.", "The remaining notes are on the crystal's structure and ground state.", "Another structure of this formula, one from the Materials Project in space group Pbcn, lies 63 meV per atom below the crystal."], "on_the_method": {"known_error": "In our only tests with gaps over 1 eV in r²SCAN, on three oxides and TiCoSb, whose gaps reach 2.2 eV, it fell short of all 14 measured coefficients, typically by a third."}}, "run_times": {"this_property": ["r²SCAN+SOC single point with band energies, 3 runs (8 atoms, 80 k-points): from 14 s (bands at 66 k-points) to 22 s (bands at 134 k-points) on 16 vCPUs (AMD EPYC), summing to 52 s.", "BoltzTraP2, band interpolation and Boltzmann transport (8 atoms, 6 bands, 274 irreducible k-points): 6 s on 4 vCPUs (AMD EPYC).", "BoltzTraP2, band interpolation and search for valleys (8 atoms, 6 bands, 274 irreducible k-points): 4 s on 4 vCPUs (AMD EPYC).", "Together these used 15 vCPU-minutes."]}}